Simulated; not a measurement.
{"formula": "MnRuP", "space_group": "P-62m", "property": "relaxed structure and formation energy", "method": {"name": "r²SCAN", "program": "dft", "known_error": "On magnetic metals in our tests, it missed measured formation enthalpies by 0.08 eV per atom and volumes by 2% on average. Its competing phases and elements may have used any of our builds. Put on one zero, their energies agreed within 0.13 meV per atom in nine of ten, but about one magnetic run in fifty ended in another state."}, "notes": ["A learned potential took the relaxation's first steps, and DFT finished it. No distortion of lower symmetry was looked for, except any that an order of spins or orbitals brings, so the crystal may be unstable against one.", "The hull is built from a list of measured and predicted phases of these elements, in the same method. Most of those were relaxed by a learned potential and then loosely by DFT, which in a few left the potential's cell as it was.", "In our tests the cohesive energies of 22 transition metals missed by 0.4 eV per atom on average, and a compound carries its elements' errors in proportion.", "The states at the Fermi level are averaged over about 0.1 eV.", "A label such as P1 counts that element's sites, in the structure's order.", "r²SCAN can give a metal moments that are too large, or that the real one lacks, and can choose the wrong order.", "r²SCAN's large moments on Mn made several metals' volumes over 5% too large in our tests."], "values": {"formation_energy_eV_per_atom": -0.662, "energy_above_hull_meV_per_atom": 14, "cohesive_energy_eV_per_atom": 4.97, "band_gap_eV": 0.0, "states_at_fermi_level_per_eV_per_atom": 0.27, "unenhanced_sommerfeld_coefficient_mJ_per_K2_per_mol_of_atoms": 0.64, "density_g_per_cm3": 7.75, "volume_Å3_per_atom": 13.36, "magnetic_order": "ferromagnetic", "kind_of_order_is_decided_in_this_method": true, "net_moment_μB_per_formula_unit": 4.05, "dimensions_of_bonding": 3, "is_polar": false, "nearest_neighbours_Å": {"Ru–P": 2.37, "Mn–P": 2.54}, "neighbours": {"Mn": "5 P (1 at 2.54 and 4 at 2.60 Å) and 6 Ru (2 at 2.76 and 4 at 2.83 Å)", "Ru": "4 P (2 at 2.37 and 2 at 2.39 Å), 6 Mn (2 at 2.76 and 4 at 2.83 Å) and 2 Ru at 2.82 Å [RuP₄ tetrahedron, angles 94 to 116°]", "P1": "6 Ru at 2.39 Å and 3 Mn at 2.54 Å [PRu₆Mn₃ tricapped trigonal prism]", "P2": "3 Ru at 2.37 Å and 6 Mn at 2.60 Å"}, "shortest_distances_of_other_pairs_Å": {"Mn–Mn": 3.32}, "lowest_mixture_of_other_formulas": [{"formula": "Ru3P2", "space_group": "P-3m1", "share_of_atoms": 0.476, "formation_energy_eV_per_atom": -0.557, "structure_is_from": "Alexandria"}, {"formula": "Mn2P", "space_group": "Pnma", "share_of_atoms": 0.429, "formation_energy_eV_per_atom": -0.553, "structure_is_by_analogy": true}, {"formula": "MnRu", "space_group": "Pm-3m", "share_of_atoms": 0.095, "formation_energy_eV_per_atom": -0.122, "structure_is_by_analogy": true}], "energy_above_that_mixture_meV_per_atom": -148}, "structure": {"cell": {"a": 6.293, "c": 3.506}, "sites": [["Mn", "3f", 0.4029, 0, 0], ["Ru", "3g", 0.7416, 0, 0.5], ["P", "1a", 0, 0, 0], ["P", "2d", "1/3", "2/3", 0.5]], "relaxed_in": "r²SCAN", "before_relaxation": {"source": "a calculated one from the Open Quantum Materials Database", "space_group": "P-62m", "cell": {"a": 6.261, "c": 3.535}, "sites": [["Mn", "3f", 0.4059, 0, 0], ["Ru", "3g", 0.7405, 0, 0.5], ["P", "1a", 0, 0, 0], ["P", "2d", "1/3", "2/3", 0.5]]}}, "notes_on_the_results": {"notes": ["Through its 5 P, Mn shares edges with 6 Mn and 6 Ru, and corners with 10 Mn (Mn–P–Mn 120 to 137°) and 6 Ru. Through its 4 P, Ru shares edges with 6 Mn and 2 Ru, and corners with 6 Mn and 10 Ru (Ru–P–Ru 94 to 140°).", "The formation energy is relative to antiferromagnetic δ-Mn (lower in r²SCAN than its usual form), hcp Ru and black P (measured enthalpies usually start from red P or else from white P, which lies higher).", "The crystal lies 14 meV per atom above another structure of this formula, one built by analogy with a form of MnFeP, in space group Pnma. That structure has a formation energy of −0.676 eV per atom and 13.5 Å³ per atom, and is listed with 12 atoms in its primitive cell. On its own mesh of k-points, that structure's gap is 0.1 eV in r²SCAN (a full calculation may find another magnetic order, and a gap that differs by about 1 eV).", "The Mn₂P in the mixture lies 18 meV per atom below a measured form, which is in space group P-62m (COD 1539073).", "The relaxed crystal is itself among the listed phases, one built by analogy with a form of MnRuAs.", "Its electrons could fill whole bands, but these overlap the next by at least 1.13 eV."]}, "run_times": {"relaxation_and_ground_state": ["The learned potential PET-OMat, first guess at the structure, which DFT may not use (9 atoms): 11 s on 4 vCPUs (AMD EPYC).", "r²SCAN single point, 6 runs (spin-polarised): from 12 s (9 atoms, 112 k-points) to 33 s (18 atoms, 180 k-points, light settings) on 4 vCPUs, summing to 1.9 min.", "r²SCAN single point, 8 runs (spin-polarised): from 7 s (18 atoms, 180 k-points, light settings) to 68 s (18 atoms, 448 k-points) on 16 vCPUs, summing to 2.8 min.", "r²SCAN relaxation, 4 runs (spin-polarised): from 12 s (9 atoms, 396 k-points, 6 steps) to 24 s (9 atoms, 896 k-points, 4 steps) on 16 vCPUs, summing to 78 s.", "r²SCAN single point with band energies (9 atoms, 896 k-points, bands at 184 k-points, spin-polarised): 13 s on 16 vCPUs (AMD EPYC).", "Together these used 78 vCPU-minutes."]}}